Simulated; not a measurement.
{"formula": "Ta4Nb5Pt2", "space_group": "C2/m", "property": "Bader charges", "method": {"name": "r²SCAN, with Bader's analysis of the density", "program": "our DFT code", "known_error": "In our tests on over 100 crystals, our DFT code's and VASP's mean charges of an element differed by 0.01 e in the median, and by about 0.3 e at most, in perchlorates, where our DFT code's match a calculation with all the electrons."}, "notes": ["Sites are numbered by element in the order of the structure's list, and are given only where an element's atoms differ by 0.05 e or more.", "A Bader charge is not an oxidation state: in a salt it's usually smaller, and in an alloy it also counts how the atoms share the space.", "Our own script averages the atoms' charges, and gives any maximum of the density on a bond between two like atoms of a non-metal or metalloid to those atoms.", "Electrons between the atoms, as in an electride, count as an atom's unless the density has a maximum there.", "The values leave out spin–orbit coupling."], "values": {"mean_charges_e": {"Ta": 0.33, "Nb": 0.41, "Pt": -1.68}, "charges_of_unlike_sites_e": {"Ta1": 0.02, "Ta2": 0.63, "Nb1": 0.22, "Nb2": 0.47, "Nb3": 0.45}, "mean_basin_volumes_Å3": {"Ta": 17.1, "Nb": 15.9, "Pt": 21.8}}, "structure": {"cell": {"a": 16.879, "b": 3.304, "c": 7.155, "beta": 106.44}, "sites": [["Ta", "4i", 0.1817, 0, 0.8985], ["Ta", "4i", 0.4582, 0, 0.291], ["Nb", "2a", 0, 0, 0], ["Nb", "4i", 0.2704, 0, 0.364], ["Nb", "4i", 0.3664, 0, 0.8343], ["Pt", "4i", 0.0996, 0, 0.4467]], "relaxed_in": "r²SCAN", "starting_structure": "a calculated one from the Alexandria database"}, "ground_state": {"method": "r²SCAN", "program": "our DFT code", "energy_above_hull_meV_per_atom": 77, "magnetic_order": "none"}, "run_times": {"this_property": ["Our DFT code, r²SCAN single point with Bader charges (11 atoms, 450 k-points): 20 s on 16 vCPUs (AMD EPYC)."]}}